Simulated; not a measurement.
{"material": "amorphous Y₀.₆Zn₀.₄O₁.₃ on GaN", "family": "amorphous insulators on GaN and silicon carbide", "design": {"channel": "GaN", "host": "Y", "guest": "Zn", "share": 0.4, "nitrogen": 0}, "what": "one periodic stack of amorphous Y₀.₆Zn₀.₄O₁.₃ and GaN(0001), with two interfaces", "formula": "Ga120Y30Zn20H18N120O74", "method": "Quenched from the melt with the learned potential PET-MAD, and partly relaxed in r²SCAN with the channel's inner planes held. The barriers use this stack's line-up, HSE06 edges for the channel, and dielectric-dependent PBE0 edges for the vibrating glass. The channel is two mirrored halves, whose backs are capped with hydrogen and face each other across a gap.", "check_against_measurements": {"summary": "Barriers for holes were compared with 18 photoemission values from three groups, mostly of simple oxides on GaN. A change of insulator within one group's values was 0.63 eV off, against 1.03 eV for predicting no change, but among the metal oxides alone it was hardly better than predicting no change. Barriers for electrons failed the same check (1.6 eV off, no better than no change), and oxynitrides, the interface's own dipole and the other properties are unchecked.", "properties": {"barrier for holes": {"bar": "missed, with an error in a change of 0.63 eV, where 0.5 was allowed and predicting no change gives 1.03", "least_change_taken_as_resolved": "0.65 eV"}}, "failed": {"barrier for electrons": "an error in a change of 1.63 eV, against a bar of 0.50 and 1.60 for predicting no change"}}, "known_limit": "Against 12 measured cases on GaN and SiC, ten of this method's conduction edges were within about 0.8 eV, as often high as low. MgO's was about 3 eV too low, and that of an oxide of Al and Ti 1.5 eV too high. So a change in the barrier for electrons between insulators was no better than predicting none.", "caveats": ["By our own rule, a cell is partly crystallised if its cations' strongest Bragg peak is over half a perfect crystal's. Glassy ones have 0.15 to 0.4 of it, and some lie between.", "The hybrid's gaps of these glasses can miss those of real films by about 2 eV either way. Silica's is 9.9 eV against a measured 8.9 (Afanas'ev and Stesmans, 2000), and MgO's barriers on GaN are 2.3 eV for holes and 0.1 for electrons, against a measured 1.2 and 2.8 (Supardan and colleagues, 2019)."], "quench_ps": 13.8, "partly_crystallised": false, "strongest_bragg_peak_of_the_cations": 0.281, "barriers_ev": {"electrons": 0.67, "holes": 0.949}, "r2scan_gap_at_one_k_point_ev": 2.03, "largest_force_left_ev_angstrom": 0.036, "structure_from_learned_potential": {"lattice_angstrom": [[9.567, 5.524, 0.0], [-9.567, 5.524, 0.0], [0.0, 0.0, 47.201]], "sites_fractional": [["Ga", 0.0011, 0.5049, 0.5974], ["Ga", 0.1655, 0.8379, 0.5966], ["Ga", 0.0006, 0.0027, 0.5936], ["Ga", 0.1685, 0.3388, 0.5987], ["Ga", 0.3348, 0.6691, 0.5943], ["Ga", 0.3346, 0.1713, 0.5934], ["Ga", 0.5022, 0.5041, 0.5951], ["Ga", 0.667, 0.8349, 0.5931], ["Ga", 0.5002, 0.0003, 0.5947], ["Ga", 0.6678, 0.3383, 0.5926], ["Ga", 0.8361, 0.6709, 0.5919], ["Ga", 0.8399, 0.171, 0.5955], ["N", 0.1657, 0.6705, 0.5824], ["N", 0.3336, 0.0021, 0.5815], ["N", 0.1671, 0.1728, 0.5817], ["N", 0.3325, 0.5, 0.5817], ["N", 0.4996, 0.8359, 0.5803], ["N", 0.5015, 0.3372, 0.5804], ["N", 0.6672, 0.6681, 0.5799], ["N", 0.835, 0.0048, 0.5808], ["N", 0.6706, 0.1692, 0.582], ["N", 0.8365, 0.5009, 0.5804], ["N", 0.0047, 0.8401, 0.58], ["N", 0.0033, 0.3391, 0.5829], ["Ga", 0.166, 0.6672, 0.5404], ["Ga", 0.3329, 0.9996, 0.5399], ["Ga", 0.1666, 0.1683, 0.54], ["Ga", 0.3326, 0.4991, 0.5402], ["Ga", 0.4996, 0.8335, 0.5393], ["Ga", 0.5001, 0.3342, 0.5392], ["Ga", 0.6662, 0.6663, 0.5391], ["Ga", 0.8336, 0.0008, 0.5394], ["Ga", 0.6674, 0.1665, 0.5398], ["Ga", 0.8347, 0.5, 0.5393], ["Ga", 0.0016, 0.8347, 0.5391], ["Ga", 0.0012, 0.3346, 0.5406], ["N", 0.0, 0.5, 0.5258], ["N", 0.1667, 0.8333, 0.5258], ["N", 0.0, 0.0, 0.5258], ["N", 0.1667, 0.3333, 0.5258], ["N", 0.3333, 0.6667, 0.5258], ["N", 0.3333, 0.1667, 0.5258], ["N", 0.5, 0.5, 0.5258], ["N", 0.6667, 0.8333, 0.5258], ["N", 0.5, 0.0, 0.5258], ["N", 0.6667, 0.3333, 0.5258], ["N", 0.8333, 0.6667, 0.5258], ["N", 0.8333, 0.1667, 0.5258], ["Ga", 0.0, 0.5, 0.4844], ["Ga", 0.1667, 0.8333, 0.4844], ["Ga", 0.0, 0.0, 0.4844], ["Ga", 0.1667, 0.3333, 0.4844], ["Ga", 0.3333, 0.6667, 0.4844], ["Ga", 0.3333, 0.1667, 0.4844], ["Ga", 0.5, 0.5, 0.4844], ["Ga", 0.6667, 0.8333, 0.4844], ["Ga", 0.5, 0.0, 0.4844], ["Ga", 0.6667, 0.3333, 0.4844], ["Ga", 0.8333, 0.6667, 0.4844], ["Ga", 0.8333, 0.1667, 0.4844], ["N", 0.1667, 0.6667, 0.4708], ["N", 0.3333, 1.0, 0.4708], ["N", 0.1667, 0.1667, 0.4708], ["N", 0.3333, 0.5, 0.4708], ["N", 0.5, 0.8333, 0.4708], ["N", 0.5, 0.3333, 0.4708], ["N", 0.6667, 0.6667, 0.4708], ["N", 0.8333, 1.0, 0.4708], ["N", 0.6667, 0.1667, 0.4708], ["N", 0.8333, 0.5, 0.4708], ["N", 0.0, 0.8333, 0.4708], ["N", 1.0, 0.3333, 0.4708], ["Ga", 0.1667, 0.6667, 0.4294], ["Ga", 0.3333, 1.0, 0.4294], ["Ga", 0.1667, 0.1667, 0.4294], ["Ga", 0.3333, 0.5, 0.4294], ["Ga", 0.5, 0.8333, 0.4294], ["Ga", 0.5, 0.3333, 0.4294], ["Ga", 0.6667, 0.6667, 0.4294], ["Ga", 0.8333, 1.0, 0.4294], ["Ga", 0.6667, 0.1667, 0.4294], ["Ga", 0.8333, 0.5, 0.4294], ["Ga", 0.0, 0.8333, 0.4294], ["Ga", 1.0, 0.3333, 0.4294], ["N", 0.0, 0.5, 0.4158], ["N", 0.1667, 0.8333, 0.4158], ["N", 0.0, 0.0, 0.4158], ["N", 0.1667, 0.3333, 0.4158], ["N", 0.3333, 0.6667, 0.4158], ["N", 0.3333, 0.1667, 0.4158], ["N", 0.5, 0.5, 0.4158], ["N", 0.6667, 0.8333, 0.4158], ["N", 0.5, 0.0, 0.4158], ["N", 0.6667, 0.3333, 0.4158], ["N", 0.8333, 0.6667, 0.4158], ["N", 0.8333, 0.1667, 0.4158], ["Ga", 0.0, 0.5, 0.3743], ["Ga", 0.1667, 0.8333, 0.3743], ["Ga", 0.0, 0.0, 0.3743], ["Ga", 0.1667, 0.3333, 0.3743], ["Ga", 0.3333, 0.6667, 0.3743], ["Ga", 0.3333, 0.1667, 0.3743], ["Ga", 0.5, 0.5, 0.3743], ["Ga", 0.6667, 0.8333, 0.3743], ["Ga", 0.5, 0.0, 0.3743], ["Ga", 0.6667, 0.3333, 0.3743], ["Ga", 0.8333, 0.6667, 0.3743], ["Ga", 0.8333, 0.1667, 0.3743], ["N", 0.1667, 0.6667, 0.3608], ["N", 0.3333, 1.0, 0.3608], ["N", 0.1667, 0.1667, 0.3608], ["N", 0.3333, 0.5, 0.3608], ["N", 0.5, 0.8333, 0.3608], ["N", 0.5, 0.3333, 0.3608], ["N", 0.6667, 0.6667, 0.3608], ["N", 0.8333, 1.0, 0.3608], ["N", 0.6667, 0.1667, 0.3608], ["N", 0.8333, 0.5, 0.3608], ["N", 0.0, 0.8333, 0.3608], ["N", 1.0, 0.3333, 0.3608], ["H", 0.3333, 1.0, 0.3392], ["H", 0.1667, 0.1667, 0.3392], ["H", 0.3333, 0.5, 0.3392], ["H", 0.5, 0.8333, 0.3392], ["H", 0.6667, 0.6667, 0.3392], ["H", 0.6667, 0.1667, 0.3392], ["H", 0.8333, 0.5, 0.3392], ["H", 0.0, 0.8333, 0.3392], ["H", 1.0, 0.3333, 0.3392], ["Ga", 0.0026, 0.4996, 0.0013], ["Ga", 0.1668, 0.8282, 0.9991], ["Ga", 0.9987, 0.9955, 0.0002], ["Ga", 0.1704, 0.3364, 0.9996], ["Ga", 0.3406, 0.6735, 0.999], ["Ga", 0.326, 0.1589, 0.9981], ["Ga", 0.5014, 0.4996, 0.0069], ["Ga", 0.6695, 0.8387, 0.9993], ["Ga", 0.5039, 0.002, 0.0002], ["Ga", 0.6674, 0.3309, 0.9999], ["Ga", 0.8337, 0.6664, 0.9982], ["Ga", 0.8379, 0.1662, 0.0007], ["N", 0.1711, 0.6655, 0.0136], ["N", 0.3326, 0.9977, 0.0131], ["N", 0.1657, 0.1667, 0.0128], ["N", 0.336, 0.5035, 0.0135], ["N", 0.5034, 0.8351, 0.0139], ["N", 0.4961, 0.3285, 0.0126], ["N", 0.6684, 0.6683, 0.013], ["N", 0.8357, 0.9993, 0.0142], ["N", 0.6712, 0.1676, 0.0142], ["N", 0.8334, 0.5004, 0.013], ["N", 0.0001, 0.8302, 0.0134], ["N", 0.0045, 0.3347, 0.0143], ["Ga", 0.1676, 0.6671, 0.0549], ["Ga", 0.333, 0.9993, 0.0545], ["Ga", 0.1665, 0.1665, 0.0545], ["Ga", 0.3318, 0.5007, 0.0556], ["Ga", 0.5005, 0.8337, 0.0549], ["Ga", 0.4992, 0.3305, 0.0553], ["Ga", 0.6692, 0.6691, 0.0553], ["Ga", 0.8339, 0.0002, 0.0551], ["Ga", 0.6674, 0.1663, 0.0551], ["Ga", 0.8335, 0.5005, 0.0546], ["Ga", 0.0004, 0.833, 0.0546], ["Ga", 0.0004, 0.3333, 0.0552], ["N", 0.0, 0.5, 0.0686], ["N", 0.1667, 0.8333, 0.0686], ["N", 0.0, 0.0, 0.0686], ["N", 0.1667, 0.3333, 0.0686], ["N", 0.3333, 0.6667, 0.0686], ["N", 0.3333, 0.1667, 0.0686], ["N", 0.5, 0.5, 0.0686], ["N", 0.6667, 0.8333, 0.0686], ["N", 0.5, 0.0, 0.0686], ["N", 0.6667, 0.3333, 0.0686], ["N", 0.8333, 0.6667, 0.0686], ["N", 0.8333, 0.1667, 0.0686], ["Ga", 0.0, 0.5, 0.11], ["Ga", 0.1667, 0.8333, 0.11], ["Ga", 0.0, 0.0, 0.11], ["Ga", 0.1667, 0.3333, 0.11], ["Ga", 0.3333, 0.6667, 0.11], ["Ga", 0.3333, 0.1667, 0.11], ["Ga", 0.5, 0.5, 0.11], ["Ga", 0.6667, 0.8333, 0.11], ["Ga", 0.5, 0.0, 0.11], ["Ga", 0.6667, 0.3333, 0.11], ["Ga", 0.8333, 0.6667, 0.11], ["Ga", 0.8333, 0.1667, 0.11], ["N", 0.1667, 0.6667, 0.1236], ["N", 0.3333, 1.0, 0.1236], ["N", 0.1667, 0.1667, 0.1236], ["N", 0.3333, 0.5, 0.1236], ["N", 0.5, 0.8333, 0.1236], ["N", 0.5, 0.3333, 0.1236], ["N", 0.6667, 0.6667, 0.1236], ["N", 0.8333, 1.0, 0.1236], ["N", 0.6667, 0.1667, 0.1236], ["N", 0.8333, 0.5, 0.1236], ["N", 0.0, 0.8333, 0.1236], ["N", 1.0, 0.3333, 0.1236], ["Ga", 0.1667, 0.6667, 0.1651], ["Ga", 0.3333, 1.0, 0.1651], ["Ga", 0.1667, 0.1667, 0.1651], ["Ga", 0.3333, 0.5, 0.1651], ["Ga", 0.5, 0.8333, 0.1651], ["Ga", 0.5, 0.3333, 0.1651], ["Ga", 0.6667, 0.6667, 0.1651], ["Ga", 0.8333, 1.0, 0.1651], ["Ga", 0.6667, 0.1667, 0.1651], ["Ga", 0.8333, 0.5, 0.1651], ["Ga", 0.0, 0.8333, 0.1651], ["Ga", 1.0, 0.3333, 0.1651], ["N", 0.0, 0.5, 0.1786], ["N", 0.1667, 0.8333, 0.1786], ["N", 0.0, 0.0, 0.1786], ["N", 0.1667, 0.3333, 0.1786], ["N", 0.3333, 0.6667, 0.1786], ["N", 0.3333, 0.1667, 0.1786], ["N", 0.5, 0.5, 0.1786], ["N", 0.6667, 0.8333, 0.1786], ["N", 0.5, 0.0, 0.1786], ["N", 0.6667, 0.3333, 0.1786], ["N", 0.8333, 0.6667, 0.1786], ["N", 0.8333, 0.1667, 0.1786], ["Ga", 0.0, 0.5, 0.2201], ["Ga", 0.1667, 0.8333, 0.2201], ["Ga", 0.0, 0.0, 0.2201], ["Ga", 0.1667, 0.3333, 0.2201], ["Ga", 0.3333, 0.6667, 0.2201], ["Ga", 0.3333, 0.1667, 0.2201], ["Ga", 0.5, 0.5, 0.2201], ["Ga", 0.6667, 0.8333, 0.2201], ["Ga", 0.5, 0.0, 0.2201], ["Ga", 0.6667, 0.3333, 0.2201], ["Ga", 0.8333, 0.6667, 0.2201], ["Ga", 0.8333, 0.1667, 0.2201], ["N", 0.1667, 0.6667, 0.2337], ["N", 0.3333, 1.0, 0.2337], ["N", 0.1667, 0.1667, 0.2337], ["N", 0.3333, 0.5, 0.2337], ["N", 0.5, 0.8333, 0.2337], ["N", 0.5, 0.3333, 0.2337], ["N", 0.6667, 0.6667, 0.2337], ["N", 0.8333, 1.0, 0.2337], ["N", 0.6667, 0.1667, 0.2337], ["N", 0.8333, 0.5, 0.2337], ["N", 0.0, 0.8333, 0.2337], ["N", 1.0, 0.3333, 0.2337], ["H", 0.3333, 1.0, 0.2553], ["H", 0.1667, 0.1667, 0.2553], ["H", 0.3333, 0.5, 0.2553], ["H", 0.5, 0.8333, 0.2553], ["H", 0.6667, 0.6667, 0.2553], ["H", 0.6667, 0.1667, 0.2553], ["H", 0.8333, 0.5, 0.2553], ["H", 0.0, 0.8333, 0.2553], ["H", 1.0, 0.3333, 0.2553], ["Y", 0.1995, 0.6841, 0.6606], ["O", 0.8307, 0.3905, 0.6892], ["O", 0.9441, 0.3475, 0.7649], ["O", 0.4855, 0.2438, 0.6859], ["Zn", 0.1611, 0.1652, 0.6495], ["O", 0.8212, 0.619, 0.7402], ["O", 0.3327, 0.7697, 0.8449], ["O", 0.9876, 0.6265, 0.791], ["O", 0.8461, 0.8202, 0.8512], ["O", 0.6222, 0.7553, 0.9066], ["Zn", 0.321, 0.0887, 0.8293], ["Y", 0.4841, 0.3819, 0.7679], ["O", 0.074, 0.8883, 0.905], ["O", 0.5442, 0.3347, 0.9058], ["Y", 0.5164, 0.8541, 0.933], ["O", 0.6191, 0.9484, 0.8659], ["Y", 0.1884, 0.6755, 0.8058], ["O", 0.1463, 0.3231, 0.6385], ["Y", 0.1367, 0.3801, 0.7441], ["O", 0.5129, 0.0056, 0.9619], ["O", 0.8406, 0.1702, 0.6379], ["O", 0.3438, 0.205, 0.7984], ["O", 0.0131, 0.2398, 0.7089], ["Y", 0.8227, 0.4524, 0.7654], ["O", 0.3699, 0.8912, 0.7925], ["Y", 0.2014, 0.8123, 0.8793], ["O", 0.1502, 0.5443, 0.6999], ["O", 0.1853, 0.0666, 0.6831], ["O", 0.9466, 0.871, 0.7951], ["O", 0.2457, 0.2125, 0.8562], ["Y", 0.4949, 0.0437, 0.7574], ["O", 0.5072, 0.5083, 0.6342], ["Y", 0.8196, 0.1209, 0.8775], ["O", 0.6735, 0.1325, 0.7973], ["Zn", 0.3058, 0.6021, 0.8611], ["Y", 0.4988, 0.6973, 0.7682], ["O", 0.458, 0.8436, 0.741], ["O", 0.066, 0.7559, 0.6974], ["O", 0.8263, 0.2924, 0.8478], ["Y", 0.9188, 0.249, 0.8067], ["O", 0.6668, 0.8334, 0.6312], ["O", 0.8724, 0.6754, 0.6289], ["O", 0.9985, 0.3211, 0.9084], ["Y", 0.8235, 0.3188, 0.937], ["O", 0.2437, 0.6001, 0.7647], ["O", 0.3396, 0.6674, 0.6329], ["Y", 0.1825, 0.5229, 0.9366], ["O", 0.2056, 0.6115, 0.8946], ["O", 0.6229, 0.8111, 0.8124], ["O", 0.0029, 0.5065, 0.6379], ["Y", 0.238, 0.7407, 0.7289], ["O", 0.682, 0.543, 0.861], ["Y", 0.2563, 0.3569, 0.8205], ["O", 0.1915, 0.3581, 0.9605], ["O", 0.4259, 0.5038, 0.7958], ["Y", 0.8139, 0.826, 0.9312], ["O", 0.6797, 0.8543, 0.9608], ["Zn", 0.8923, 0.5787, 0.7054], ["Zn", 0.8135, 0.9856, 0.6498], ["Y", 0.8427, 0.0334, 0.721], ["O", 0.0208, 0.6463, 0.8518], ["O", 0.4133, 0.5168, 0.8592], ["Zn", 0.5269, 0.8883, 0.7002], ["O", 0.8246, 0.6688, 0.959], ["Zn", 0.6538, 0.2573, 0.7071], ["Zn", 0.8272, 0.9188, 0.816], ["Y", 0.0455, 0.0033, 0.866], ["O", 0.1736, 0.8509, 0.6368], ["O", 0.6581, 0.0793, 0.7129], ["O", 0.9931, 0.0024, 0.6332], ["O", 0.6653, 0.3411, 0.6331], ["Y", 0.6228, 0.7215, 0.8615], ["O", 0.0009, 0.9752, 0.7379], ["Y", 0.0318, 0.1746, 0.9378], ["Zn", 0.5318, 0.0613, 0.8794], ["Zn", 0.6771, 0.1802, 0.6435], ["O", 0.1275, 0.4574, 0.8321], ["O", 0.0976, 0.2364, 0.7869], ["O", 0.3365, 0.185, 0.6326], ["Zn", 0.9764, 0.6504, 0.9436], ["O", 0.7763, 0.6161, 0.6797], ["Zn", 0.123, 0.9362, 0.7157], ["Y", 0.4822, 0.1529, 0.9351], ["O", 0.5063, 0.1632, 0.8484], ["Y", 0.4694, 0.3503, 0.866], ["O", 0.3033, 0.1326, 0.959], ["O", 0.6966, 0.4409, 0.8027], ["Y", 0.9994, 0.4644, 0.8707], ["O", 0.3581, 0.6825, 0.9595], ["O", 0.1464, 0.8019, 0.9603], ["O", 0.6782, 0.1544, 0.9086], ["Y", 0.1507, 0.0705, 0.7723], ["O", 0.1783, 0.9315, 0.8459], ["Zn", 0.5073, 0.6746, 0.6487], ["O", 0.509, 0.5473, 0.7402], ["O", 0.391, 0.9493, 0.9068], ["Y", 0.8679, 0.6574, 0.8253], ["Y", 0.5312, 0.9397, 0.8232], ["O", 0.6552, 0.3131, 0.9616], ["O", 0.2674, 0.9697, 0.7441], ["Y", 0.0049, 0.3495, 0.6715], ["Zn", 0.7273, 0.4872, 0.8955], ["O", 0.8333, 0.9086, 0.6857], ["Zn", 0.504, 0.3531, 0.6507], ["O", 0.3438, 0.8628, 0.6884], ["O", 0.5067, 0.0214, 0.634], ["O", 0.8732, 0.1828, 0.9623], ["Zn", 0.8196, 0.5068, 0.6507], ["O", 0.2768, 0.2623, 0.7425], ["O", 0.9948, 0.9854, 0.9606], ["O", 0.006, 0.4991, 0.9617], ["O", 0.9205, 0.0286, 0.9028], ["O", 0.603, 0.2819, 0.7469], ["Y", 0.3517, 0.029, 0.6613], ["Y", 0.6635, 0.6778, 0.7088], ["Zn", 0.6673, 0.277, 0.8229], ["Zn", 0.3286, 0.2181, 0.7086], ["O", 0.9242, 0.0968, 0.8382], ["O", 0.8972, 0.5209, 0.9101], ["Zn", 0.1505, 0.9598, 0.9421], ["Y", 0.9591, 0.8235, 0.6617], ["O", 0.5208, 0.7234, 0.6877], ["Zn", 0.8677, 0.7961, 0.7582], ["O", 0.7134, 0.8292, 0.7461]]}, "structure_after_r2scan": {"lattice_angstrom": [[9.567, 5.524, 0.0], [-9.567, 5.524, 0.0], [0.0, 0.0, 47.201]], "sites_fractional": [["Ga", 0.9991, 0.5027, 0.5972], ["Ga", 0.1638, 0.8365, 0.5963], ["Ga", 0.9987, 0.0008, 0.5937], ["Ga", 0.1662, 0.3365, 0.5985], ["Ga", 0.3333, 0.6677, 0.594], ["Ga", 0.3329, 0.1699, 0.5934], ["Ga", 0.5003, 0.502, 0.595], ["Ga", 0.6655, 0.8335, 0.593], ["Ga", 0.4989, 0.9994, 0.5946], ["Ga", 0.6662, 0.3366, 0.5927], ["Ga", 0.8344, 0.6689, 0.5921], ["Ga", 0.8376, 0.1694, 0.5955], ["N", 0.1641, 0.6691, 0.5822], ["N", 0.3322, 0.001, 0.5814], ["N", 0.1652, 0.1709, 0.5816], ["N", 0.3309, 0.4983, 0.5816], ["N", 0.4986, 0.8351, 0.5802], ["N", 0.4999, 0.3356, 0.5804], ["N", 0.6658, 0.6666, 0.58], ["N", 0.8335, 0.0038, 0.5808], ["N", 0.6692, 0.1681, 0.5818], ["N", 0.8349, 0.4994, 0.5804], ["N", 0.0028, 0.8383, 0.58], ["N", 0.0015, 0.3371, 0.5827], ["Ga", 0.1657, 0.667, 0.5404], ["Ga", 0.3328, 0.9995, 0.5399], ["Ga", 0.1663, 0.1681, 0.5401], ["Ga", 0.3324, 0.4989, 0.5402], ["Ga", 0.4995, 0.8335, 0.5393], ["Ga", 0.4999, 0.3341, 0.5392], ["Ga", 0.6661, 0.6662, 0.5392], ["Ga", 0.8335, 0.0008, 0.5395], ["Ga", 0.6673, 0.1665, 0.5398], ["Ga", 0.8345, 0.4998, 0.5394], ["Ga", 0.0013, 0.8346, 0.5392], ["Ga", 0.0009, 0.3343, 0.5406], ["N", 0.0, 0.5, 0.5258], ["N", 0.1667, 0.8333, 0.5258], ["N", 0.0, 0.0, 0.5258], ["N", 0.1667, 0.3333, 0.5258], ["N", 0.3333, 0.6667, 0.5258], ["N", 0.3333, 0.1667, 0.5258], ["N", 0.5, 0.5, 0.5258], ["N", 0.6667, 0.8333, 0.5258], ["N", 0.5, 0.0, 0.5258], ["N", 0.6667, 0.3333, 0.5258], ["N", 0.8333, 0.6667, 0.5258], ["N", 0.8333, 0.1667, 0.5258], ["Ga", 0.0, 0.5, 0.4844], ["Ga", 0.1667, 0.8333, 0.4844], ["Ga", 0.0, 0.0, 0.4844], ["Ga", 0.1667, 0.3333, 0.4844], ["Ga", 0.3333, 0.6667, 0.4844], ["Ga", 0.3333, 0.1667, 0.4844], ["Ga", 0.5, 0.5, 0.4844], ["Ga", 0.6667, 0.8333, 0.4844], ["Ga", 0.5, 0.0, 0.4844], ["Ga", 0.6667, 0.3333, 0.4844], ["Ga", 0.8333, 0.6667, 0.4844], ["Ga", 0.8333, 0.1667, 0.4844], ["N", 0.1667, 0.6667, 0.4708], ["N", 0.3333, 1.0, 0.4708], ["N", 0.1667, 0.1667, 0.4708], ["N", 0.3333, 0.5, 0.4708], ["N", 0.5, 0.8333, 0.4708], ["N", 0.5, 0.3333, 0.4708], ["N", 0.6667, 0.6667, 0.4708], ["N", 0.8333, 1.0, 0.4708], ["N", 0.6667, 0.1667, 0.4708], ["N", 0.8333, 0.5, 0.4708], ["N", 0.0, 0.8333, 0.4708], ["N", 1.0, 0.3333, 0.4708], ["Ga", 0.1667, 0.6667, 0.4294], ["Ga", 0.3333, 1.0, 0.4294], ["Ga", 0.1667, 0.1667, 0.4294], ["Ga", 0.3333, 0.5, 0.4294], ["Ga", 0.5, 0.8333, 0.4294], ["Ga", 0.5, 0.3333, 0.4294], ["Ga", 0.6667, 0.6667, 0.4294], ["Ga", 0.8333, 1.0, 0.4294], ["Ga", 0.6667, 0.1667, 0.4294], ["Ga", 0.8333, 0.5, 0.4294], ["Ga", 0.0, 0.8333, 0.4294], ["Ga", 1.0, 0.3333, 0.4294], ["N", 0.0, 0.5, 0.4158], ["N", 0.1667, 0.8333, 0.4158], ["N", 0.0, 0.0, 0.4158], ["N", 0.1667, 0.3333, 0.4158], ["N", 0.3333, 0.6667, 0.4158], ["N", 0.3333, 0.1667, 0.4158], ["N", 0.5, 0.5, 0.4158], ["N", 0.6667, 0.8333, 0.4158], ["N", 0.5, 0.0, 0.4158], ["N", 0.6667, 0.3333, 0.4158], ["N", 0.8333, 0.6667, 0.4158], ["N", 0.8333, 0.1667, 0.4158], ["Ga", 0.0, 0.5, 0.3743], ["Ga", 0.1667, 0.8333, 0.3743], ["Ga", 0.0, 0.0, 0.3743], ["Ga", 0.1667, 0.3333, 0.3743], ["Ga", 0.3333, 0.6667, 0.3743], ["Ga", 0.3333, 0.1667, 0.3743], ["Ga", 0.5, 0.5, 0.3743], ["Ga", 0.6667, 0.8333, 0.3743], ["Ga", 0.5, 0.0, 0.3743], ["Ga", 0.6667, 0.3333, 0.3743], ["Ga", 0.8333, 0.6667, 0.3743], ["Ga", 0.8333, 0.1667, 0.3743], ["N", 0.1667, 0.6667, 0.3608], ["N", 0.3333, 1.0, 0.3608], ["N", 0.1667, 0.1667, 0.3608], ["N", 0.3333, 0.5, 0.3608], ["N", 0.5, 0.8333, 0.3608], ["N", 0.5, 0.3333, 0.3608], ["N", 0.6667, 0.6667, 0.3608], ["N", 0.8333, 1.0, 0.3608], ["N", 0.6667, 0.1667, 0.3608], ["N", 0.8333, 0.5, 0.3608], ["N", 0.0, 0.8333, 0.3608], ["N", 1.0, 0.3333, 0.3608], ["H", 0.3333, 1.0, 0.3392], ["H", 0.1667, 0.1667, 0.3392], ["H", 0.3333, 0.5, 0.3392], ["H", 0.5, 0.8333, 0.3392], ["H", 0.6667, 0.6667, 0.3392], ["H", 0.6667, 0.1667, 0.3392], ["H", 0.8333, 0.5, 0.3392], ["H", 0.0, 0.8333, 0.3392], ["H", 1.0, 0.3333, 0.3392], ["Ga", 0.001, 0.4979, 0.0011], ["Ga", 0.1653, 0.826, 0.9988], ["Ga", 0.997, 0.9933, 1.0], ["Ga", 0.1689, 0.3346, 0.9996], ["Ga", 0.3394, 0.6716, 0.9987], ["Ga", 0.3238, 0.1569, 0.9978], ["Ga", 0.5002, 0.4983, 0.0064], ["Ga", 0.668, 0.8371, 0.9989], ["Ga", 0.5023, 0.0001, 0.9998], ["Ga", 0.6654, 0.329, 0.9997], ["Ga", 0.8324, 0.6646, 0.9981], ["Ga", 0.8363, 0.1646, 0.0006], ["N", 0.17, 0.6638, 0.0135], ["N", 0.3312, 0.9961, 0.0128], ["N", 0.1642, 0.1648, 0.0128], ["N", 0.3348, 0.5019, 0.0134], ["N", 0.5021, 0.8336, 0.0138], ["N", 0.4944, 0.3269, 0.0125], ["N", 0.6674, 0.6671, 0.0129], ["N", 0.8344, 0.9977, 0.014], ["N", 0.6695, 0.1658, 0.014], ["N", 0.8319, 0.4985, 0.0129], ["N", 0.9991, 0.8285, 0.0133], ["N", 0.0031, 0.3332, 0.0142], ["Ga", 0.1675, 0.667, 0.0547], ["Ga", 0.3328, 0.999, 0.0543], ["Ga", 0.1662, 0.1662, 0.0544], ["Ga", 0.3316, 0.5006, 0.0554], ["Ga", 0.5003, 0.8336, 0.0547], ["Ga", 0.4989, 0.3302, 0.0551], ["Ga", 0.669, 0.6691, 0.0551], ["Ga", 0.8337, 1.0, 0.055], ["Ga", 0.6672, 0.166, 0.0549], ["Ga", 0.8333, 0.5002, 0.0545], ["Ga", 0.0003, 0.8328, 0.0545], ["Ga", 0.0002, 0.3332, 0.0551], ["N", 0.0, 0.5, 0.0686], ["N", 0.1667, 0.8333, 0.0686], ["N", 0.0, 0.0, 0.0686], ["N", 0.1667, 0.3333, 0.0686], ["N", 0.3333, 0.6667, 0.0686], ["N", 0.3333, 0.1667, 0.0686], ["N", 0.5, 0.5, 0.0686], ["N", 0.6667, 0.8333, 0.0686], ["N", 0.5, 0.0, 0.0686], ["N", 0.6667, 0.3333, 0.0686], ["N", 0.8333, 0.6667, 0.0686], ["N", 0.8333, 0.1667, 0.0686], ["Ga", 0.0, 0.5, 0.11], ["Ga", 0.1667, 0.8333, 0.11], ["Ga", 0.0, 0.0, 0.11], ["Ga", 0.1667, 0.3333, 0.11], ["Ga", 0.3333, 0.6667, 0.11], ["Ga", 0.3333, 0.1667, 0.11], ["Ga", 0.5, 0.5, 0.11], ["Ga", 0.6667, 0.8333, 0.11], ["Ga", 0.5, 0.0, 0.11], ["Ga", 0.6667, 0.3333, 0.11], ["Ga", 0.8333, 0.6667, 0.11], ["Ga", 0.8333, 0.1667, 0.11], ["N", 0.1667, 0.6667, 0.1236], ["N", 0.3333, 1.0, 0.1236], ["N", 0.1667, 0.1667, 0.1236], ["N", 0.3333, 0.5, 0.1236], ["N", 0.5, 0.8333, 0.1236], ["N", 0.5, 0.3333, 0.1236], ["N", 0.6667, 0.6667, 0.1236], ["N", 0.8333, 1.0, 0.1236], ["N", 0.6667, 0.1667, 0.1236], ["N", 0.8333, 0.5, 0.1236], ["N", 0.0, 0.8333, 0.1236], ["N", 1.0, 0.3333, 0.1236], ["Ga", 0.1667, 0.6667, 0.1651], ["Ga", 0.3333, 1.0, 0.1651], ["Ga", 0.1667, 0.1667, 0.1651], ["Ga", 0.3333, 0.5, 0.1651], ["Ga", 0.5, 0.8333, 0.1651], ["Ga", 0.5, 0.3333, 0.1651], ["Ga", 0.6667, 0.6667, 0.1651], ["Ga", 0.8333, 1.0, 0.1651], ["Ga", 0.6667, 0.1667, 0.1651], ["Ga", 0.8333, 0.5, 0.1651], ["Ga", 0.0, 0.8333, 0.1651], ["Ga", 1.0, 0.3333, 0.1651], ["N", 0.0, 0.5, 0.1786], ["N", 0.1667, 0.8333, 0.1786], ["N", 0.0, 0.0, 0.1786], ["N", 0.1667, 0.3333, 0.1786], ["N", 0.3333, 0.6667, 0.1786], ["N", 0.3333, 0.1667, 0.1786], ["N", 0.5, 0.5, 0.1786], ["N", 0.6667, 0.8333, 0.1786], ["N", 0.5, 0.0, 0.1786], ["N", 0.6667, 0.3333, 0.1786], ["N", 0.8333, 0.6667, 0.1786], ["N", 0.8333, 0.1667, 0.1786], ["Ga", 0.0, 0.5, 0.2201], ["Ga", 0.1667, 0.8333, 0.2201], ["Ga", 0.0, 0.0, 0.2201], ["Ga", 0.1667, 0.3333, 0.2201], ["Ga", 0.3333, 0.6667, 0.2201], ["Ga", 0.3333, 0.1667, 0.2201], ["Ga", 0.5, 0.5, 0.2201], ["Ga", 0.6667, 0.8333, 0.2201], ["Ga", 0.5, 0.0, 0.2201], ["Ga", 0.6667, 0.3333, 0.2201], ["Ga", 0.8333, 0.6667, 0.2201], ["Ga", 0.8333, 0.1667, 0.2201], ["N", 0.1667, 0.6667, 0.2337], ["N", 0.3333, 1.0, 0.2337], ["N", 0.1667, 0.1667, 0.2337], ["N", 0.3333, 0.5, 0.2337], ["N", 0.5, 0.8333, 0.2337], ["N", 0.5, 0.3333, 0.2337], ["N", 0.6667, 0.6667, 0.2337], ["N", 0.8333, 1.0, 0.2337], ["N", 0.6667, 0.1667, 0.2337], ["N", 0.8333, 0.5, 0.2337], ["N", 0.0, 0.8333, 0.2337], ["N", 1.0, 0.3333, 0.2337], ["H", 0.3333, 1.0, 0.2553], ["H", 0.1667, 0.1667, 0.2553], ["H", 0.3333, 0.5, 0.2553], ["H", 0.5, 0.8333, 0.2553], ["H", 0.6667, 0.6667, 0.2553], ["H", 0.6667, 0.1667, 0.2553], ["H", 0.8333, 0.5, 0.2553], ["H", 0.0, 0.8333, 0.2553], ["H", 1.0, 0.3333, 0.2553], ["Y", 0.1943, 0.6798, 0.6596], ["O", 0.8253, 0.3863, 0.6884], ["O", 0.9373, 0.3381, 0.7655], ["O", 0.4818, 0.2375, 0.6858], ["Zn", 0.1578, 0.1619, 0.6498], ["O", 0.8118, 0.6094, 0.7407], ["O", 0.3273, 0.7601, 0.8446], ["O", 0.9808, 0.6148, 0.7913], ["O", 0.8401, 0.8123, 0.8516], ["O", 0.6198, 0.7518, 0.9063], ["Zn", 0.3109, 0.0828, 0.8305], ["Y", 0.4782, 0.3747, 0.768], ["O", 0.0664, 0.8758, 0.9052], ["O", 0.5395, 0.3281, 0.9055], ["Y", 0.5132, 0.8501, 0.9324], ["O", 0.6145, 0.9429, 0.866], ["Y", 0.1826, 0.6643, 0.8054], ["O", 0.1413, 0.3186, 0.6382], ["Y", 0.1324, 0.3683, 0.7455], ["O", 0.5084, 0.0003, 0.9615], ["O", 0.8357, 0.1675, 0.6376], ["O", 0.337, 0.1982, 0.7989], ["O", 0.0075, 0.2359, 0.7095], ["Y", 0.8153, 0.443, 0.7656], ["O", 0.3691, 0.8732, 0.7912], ["Y", 0.1974, 0.8039, 0.8788], ["O", 0.1459, 0.5415, 0.6981], ["O", 0.1805, 0.0612, 0.6832], ["O", 0.9399, 0.8611, 0.7953], ["O", 0.243, 0.2014, 0.8564], ["Y", 0.4891, 0.0328, 0.7568], ["O", 0.5028, 0.5038, 0.634], ["Y", 0.8155, 0.1136, 0.8777], ["O", 0.6679, 0.1232, 0.7971], ["Zn", 0.2962, 0.5883, 0.8604], ["Y", 0.4887, 0.6902, 0.7682], ["O", 0.4498, 0.8336, 0.7395], ["O", 0.0586, 0.7498, 0.6974], ["O", 0.8211, 0.2832, 0.8477], ["Y", 0.9116, 0.2385, 0.8068], ["O", 0.6644, 0.8309, 0.6311], ["O", 0.8684, 0.671, 0.6291], ["O", 0.9938, 0.3151, 0.9086], ["Y", 0.8193, 0.3145, 0.9369], ["O", 0.234, 0.5905, 0.7637], ["O", 0.3374, 0.6665, 0.6324], ["Y", 0.1791, 0.5187, 0.9366], ["O", 0.2009, 0.6047, 0.8944], ["O", 0.6165, 0.8022, 0.8129], ["O", 0.9996, 0.5025, 0.6374], ["Y", 0.2295, 0.7303, 0.7279], ["O", 0.6789, 0.5368, 0.8608], ["Y", 0.2481, 0.3442, 0.8205], ["O", 0.187, 0.3537, 0.9605], ["O", 0.4104, 0.4928, 0.7951], ["Y", 0.8099, 0.8204, 0.9309], ["O", 0.6755, 0.8492, 0.9604], ["Zn", 0.8827, 0.5732, 0.7055], ["Zn", 0.8101, 0.9843, 0.6499], ["Y", 0.8376, 0.0283, 0.7211], ["O", 0.0161, 0.6371, 0.8517], ["O", 0.4092, 0.5073, 0.8586], ["Zn", 0.5203, 0.8822, 0.6992], ["O", 0.8222, 0.6648, 0.959], ["Zn", 0.6504, 0.252, 0.7071], ["Zn", 0.8217, 0.9101, 0.8167], ["Y", 0.0389, 0.9931, 0.8664], ["O", 0.1695, 0.8482, 0.6364], ["O", 0.6535, 0.0729, 0.7124], ["O", 0.9893, 0.9986, 0.6332], ["O", 0.6621, 0.3381, 0.6329], ["Y", 0.6159, 0.7137, 0.8612], ["O", 0.9943, 0.9685, 0.7382], ["Y", 0.0273, 0.1702, 0.938], ["Zn", 0.5293, 0.0572, 0.8794], ["Zn", 0.6728, 0.1775, 0.6446], ["O", 0.1232, 0.449, 0.8324], ["O", 0.0899, 0.2252, 0.7867], ["O", 0.3329, 0.1824, 0.6325], ["Zn", 0.9737, 0.6468, 0.943], ["O", 0.7681, 0.6113, 0.6798], ["Zn", 0.1165, 0.9301, 0.7159], ["Y", 0.4777, 0.1479, 0.9348], ["O", 0.5, 0.1542, 0.8478], ["Y", 0.4685, 0.3437, 0.8652], ["O", 0.2993, 0.1286, 0.9587], ["O", 0.6878, 0.4323, 0.8026], ["Y", 0.9932, 0.4564, 0.8709], ["O", 0.3556, 0.6777, 0.9593], ["O", 0.1437, 0.7973, 0.9602], ["O", 0.6749, 0.1483, 0.9088], ["Y", 0.145, 0.0595, 0.7725], ["O", 0.1675, 0.9188, 0.8452], ["Zn", 0.5039, 0.6709, 0.6484], ["O", 0.501, 0.5401, 0.7403], ["O", 0.3856, 0.9463, 0.9063], ["Y", 0.8643, 0.6506, 0.8253], ["Y", 0.5248, 0.9316, 0.8234], ["O", 0.6507, 0.3084, 0.9615], ["O", 0.2636, 0.965, 0.744], ["Y", 0.0031, 0.3464, 0.6718], ["Zn", 0.7216, 0.4855, 0.8962], ["O", 0.828, 0.9049, 0.6856], ["Zn", 0.5006, 0.3494, 0.651], ["O", 0.3372, 0.8574, 0.6877], ["O", 0.503, 0.0205, 0.6337], ["O", 0.8683, 0.1782, 0.9623], ["Zn", 0.8161, 0.5024, 0.6511], ["O", 0.272, 0.2522, 0.743], ["O", 0.9918, 0.981, 0.9605], ["O", 0.0024, 0.4952, 0.9616], ["O", 0.9172, 0.0224, 0.9032], ["O", 0.5967, 0.2725, 0.7468], ["Y", 0.3462, 0.024, 0.661], ["Y", 0.6547, 0.6719, 0.7089], ["Zn", 0.6614, 0.2677, 0.8225], ["Zn", 0.3252, 0.2078, 0.7091], ["O", 0.9227, 0.0897, 0.8387], ["O", 0.8918, 0.5145, 0.91], ["Zn", 0.1461, 0.9541, 0.9419], ["Y", 0.9532, 0.8189, 0.6619], ["O", 0.5129, 0.7155, 0.6874], ["Zn", 0.8585, 0.7886, 0.7584], ["O", 0.7058, 0.8234, 0.7462]]}, "definitions": "The barrier for holes is the channel's valence edge less the insulator's, and that for electrons is the insulator's conduction edge less the channel's. By our own rule, the glass's valence edge passes over one filled level for every 20 anions, which in oxides usually puts it 0.2 to 0.7 eV under the highest, and with nitrogen can put it further. Its conduction edge passes over up to as many empty levels that are spread over fewer than ten atoms.", "run_times": ["r²SCAN and HSE06 on the channel's crystal (4 atoms): 11 s on 16 vCPUs (Intel Xeon).", "melt, quench and vibrations of the glass with PET-MAD, 6 runs (108 atoms): 1,004 to 2,085 s each on 4 vCPUs (AMD EPYC, Intel Xeon).", "r²SCAN relaxation of the glass in the DFT code, 6 runs (108 atoms): 96 to 757 s each on 16 vCPUs (AMD EPYC, Intel Xeon).", "levels of the glass in the DFT code, once with HSE06 and twice with dielectric-dependent PBE0, 6 runs (108 atoms): 250 to 491 s each on 16 vCPUs (AMD EPYC, Intel Xeon).", "melt and quench of the insulator on the channel with PET-MAD, 10 runs (292 atoms): 1,093 to 6,778 s each on 16 vCPUs (AMD EPYC, Intel Xeon).", "r²SCAN relaxation of the stack in the DFT code, 10 runs (382 atoms): 289 to 1,125 s each on 16 vCPUs (AMD EPYC, Intel Xeon)."]}